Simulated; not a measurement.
{"formula": "MgRhCuIn", "space_group": "Pmmm", "property": "orbital make-up of the electronic states", "method": {"name": "r²SCAN, with Löwdin's projections of the states", "program": "our DFT code", "known_error": "In our tests on 61 crystals, our DFT code and VASP agreed within 0.05 eV on a centre and 1 point on a share nine times in ten, but another choice of orbitals often changes a share by 10 to 60% of itself, and typically moves a centre by 0.1 eV, or by 0.3 for an early metal's d and 0.7 for a metal's p."}, "notes": ["Our DFT code projects the states on free atoms' orbitals, made orthogonal by Löwdin's method, and our own script averages over energy, so counts and shares are approximate.", "A shell's centre is the mean energy of the middle 80% of its filled states, over all its element's atoms, and its marks are the means around their 10% and 90% points. Its count includes its share of the bonds, so a formally empty shell has one too.", "Energies are from the Fermi level, and states are counted down to −12 eV, or −17 for In 5s and In 5p. A shell may have gaps between its marks, so its centre is a mean and needn't be a level. Weight in a distant band can pull a mark far out, and the centre too.", "Densities of states are of both spins, and are converged to about 5%, except beside narrow peaks and in dips. Those at the Fermi level are averaged over about 0.1 eV, so beside a steep edge they take in its tail.", "The rest of the states lies in shells that aren't named, such as most elements' outer s, or in no orbital, as between the atoms. Most metals' empty p shells aren't projected on, so their neighbours' counts and shares take in part of that weight.", "These states are calculated without spin–orbit coupling, which would split In 5p."], "structure": {"cell": {"a": 3.288, "b": 4.338, "c": 4.391}, "sites": [["Mg", "1a", 0, 0, 0], ["Rh", "1f", 0.5, 0.5, 0], ["Cu", "1d", 0.5, 0, 0.5], ["In", "1g", 0, 0.5, 0.5]], "relaxed_in": "r²SCAN", "starting_structure": "a calculated one from the Alexandria database"}, "values": {"filled_shells": {"Rh 4d": {"electrons_per_atom": 8.7, "centre_eV": -2.33, "lower_mark_eV": -4.0, "upper_mark_eV": -1.0}, "Cu 3d": {"electrons_per_atom": 9.8, "centre_eV": -3.32, "lower_mark_eV": -4.1, "upper_mark_eV": -2.4}, "In 5s": {"electrons_per_atom": 1.2, "centre_eV": -6.7, "lower_mark_eV": -8.8, "upper_mark_eV": -3.0}, "In 5p": {"electrons_per_atom": 2.6, "centre_eV": -3.59, "lower_mark_eV": -6.7, "upper_mark_eV": -0.7}}, "states_at_the_fermi_level_per_eV_per_atom": 0.42, "mean_states_per_eV_per_atom_in_ranges_from_the_fermi_level": {"−1.5 to 0 eV": 0.42, "−0.3 to 0 eV": 0.51, "0 to 0.3 eV": 0.39, "0 to 1.5 eV": 0.31}, "shares_at_the_fermi_level_percent": {"Rh 4d": 43, "In 5p": 26, "Cu 3d": 6, "In 5s": 4, "the rest": 22}, "states_at_the_fermi_level_per_eV_per_atom_of_its_element": {"Rh 4d": 0.73, "Cu 3d": 0.095, "In 5s": 0.069, "In 5p": 0.44}}, "ground_state": {"method": "r²SCAN", "program": "our DFT code", "energy_above_hull_meV_per_atom": 60, "magnetic_order": "none"}, "notes_on_the_results": {"notes": ["Within 1.5 eV of the Fermi level the density of states, per eV and atom and averaged over about 0.1 eV, is highest (0.82) at the lower end of that range. Within 1.5 eV of the Fermi level it is lowest (0.22) at the upper end of that range."]}, "run_times": {"this_property": ["Our DFT code, r²SCAN single point with density of states (4 atoms, 704 k-points, 4,500-point k-mesh for the density of states): 52 s on 4 vCPUs (Intel Xeon)."]}}